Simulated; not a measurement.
{"formula": "DyCu(TeO3)2Cl", "space_group": "P2_1/c", "property": "magnetic ground state among collinear orders", "method": {"name": "r²SCAN+U (U = 3 eV on Cu)", "program": "our DFT code", "known_error": "It can choose the wrong order, or give one to a crystal that really has none, and on three antiferromagnets of divalent Cu in our tests, r²SCAN with a U made the strongest coupling 1.3 to 1.9 times the measured one. Its competing phases and elements may have used any of our builds. Put on one zero, their energies agreed within 0.13 meV per atom in nine of ten, but about one magnetic run in fifty ended in another state."}, "notes": ["The moments are spins alone, and a site's is that within a sphere whose radius is about 0.4 of its atom's shortest bond.", "A label such as O1 counts that element's sites, in the structure's order.", "Dy is calculated as trivalent, with its 4f electrons held in the core, so their moment and levels are left out. Its PAW file is pslibrary's, regenerated with an added f projector that was set by agreement with VASP.", "It has no run with spin–orbit coupling, since our DFT code can't add it with our PAW files that hold 4f electrons in the core, and we run VASP with it for magnetic cells of at most 48 atoms, where this one has 88.", "In our tests on ten oxides and oxychlorides of divalent Cu, the gap in r²SCAN with a U missed measured ones by 0.4 eV on average, and was from 1.0 too narrow to 0.4 too wide.", "The ground state leaves out spin–orbit coupling, which may narrow its gap."], "caution": "Some of these results are doubtful; see the notes after them.", "values": {"magnetic_order_without_4f_moments": "antiferromagnetic", "kind_of_order_is_decided_in_this_method": true, "net_moment_without_4f_moments_μB_per_formula_unit": 0.0, "site_moments_without_4f_moments_μB": {"Cu": [0.71, -0.71], "O1": [0.06, -0.06], "O2": [0.06, -0.06], "O5": [0.05, -0.05], "O6": [0.06, -0.06]}, "list_of_orders": [{"order": "the ground state's order (spins opposed in all of the Cu–Cu pairs at 4.65 Å, all at 5.39 Å and all at 7.60 Å)", "energy_meV_per_magnetic_atom": -3.3}, {"order": "spins opposed in all of the Cu–Cu pairs at 4.65 Å, all at 5.39 Å and none at 7.60 Å", "energy_meV_per_magnetic_atom": -3.3}, {"order": "spins opposed in half of the Cu–Cu pairs at 4.65 Å, all at 5.39 Å and all at 7.60 Å", "energy_meV_per_magnetic_atom": -3.3}, {"order": "spins opposed in half of the Cu–Cu pairs at 4.65 Å, all at 5.39 Å and none at 7.60 Å", "energy_meV_per_magnetic_atom": -3.2}, {"order": "parallel spins", "energy_meV_per_magnetic_atom": 0}]}, "structure": {"cell": {"a": 5.392, "b": 14.921, "c": 9.151, "beta": 98.81}, "sites": [["Dy", "4e", 0.2452, 0.0872, 0.4732], ["Cu", "4e", 0.2291, 0.223, 0.1713], ["Te", "4e", 0.2508, 0.6526, 0.7813], ["Te", "4e", 0.2726, 0.5882, 0.2948], ["Cl", "4e", 0.2193, 0.1068, 0.951], ["O", "4e", 0.001, 0.1753, 0.6017], ["O", "4e", 0.0262, 0.6762, 0.225], ["O", "4e", 0.129, 0.5169, 0.1364], ["O", "4e", 0.3763, 0.5449, 0.8725], ["O", "4e", 0.4694, 0.1399, 0.2944], ["O", "4e", 0.4868, 0.2127, 0.5937]], "relaxed_in": "r²SCAN+U (U = 3 eV on Cu)", "starting_structure": "a measured one from the Crystallography Open Database"}, "ground_state": {"method": "r²SCAN+U", "program": "our DFT code", "energy_above_hull_meV_per_atom": 0}, "notes_on_the_results": {"notes": ["By their coarse meshes of k-points, the list's energies can be several meV off.", "Spins are opposed in all of the Cu–Cu pairs at 4.65 Å and in all at 5.39 Å. The spins form alternating (102) layers, 3.2 Å apart.", "This is the lowest state found from 14 collinear starts. The list's distances and energies, per Cu, are from rougher runs with fewer k-points, on the structure relaxed from parallel spins. With the full k-points, and relaxed only where that promised a gain, this state lies 3.3 meV per Cu below parallel spins. Relaxing this order promised next to no gain, so its structure is the one to which the parallel start relaxed. The list leaves out further states, from −3.2 up.", "The electrons with a U may settle in several states, and this is the lowest that a search found in this cell."]}}